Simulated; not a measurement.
{"formula": "Cu2CdSnS4", "space_group": "I-42m", "property": "point defect", "of": {"defect": "Al on Sn's site"}, "method": {"name": "HSE06 supercell at one k-point, with the atoms relaxed from where r²SCAN left them after a search in PBEsol, and corrected for its size, with r²SCAN's changes of energy in a larger supercell of 128 atoms", "program": "VASP 6.6.1, with our DFT code for the band gap and the permittivities, our DFT code for the step to the valence-band top and the gap's change on relaxing, and pydefect 0.10.1 for the correction", "known_error": "Only two deep acceptors' levels were checked, which were 0.06 and 0.13 eV deeper than measured; those tests had no larger supercell and no relaxation in the hybrid. Any check of this hybrid's levels against measurement, here or in the notes, used r²SCAN's step from the supercell's highest filled level to the valence-band top. None was repeated with the hybrid's own step, which is used here. That step is calculated in our DFT code, and is taken to be the same in VASP."}, "notes": ["Charges from +1 to −1 were calculated, in a supercell of 48 atoms whose images lie 10.4 Å apart. There, at one mean-value k-point, away from Γ, VASP relaxed nine defect structures with PBEsol, and then, with r²SCAN, the best at each charge that the defect held. A relaxation stops, often at its first step in the second functional, once it is predicted to gain under 4 meV more in the first or 8 meV in the second, and that gain is counted. One that runs out of steps may have up to 50 meV left. The size correction (after Kumagai and Oba) uses a static permittivity of 11.6 to 11.7 by axis, from our DFT code's perturbation theory with r²SCAN. That functional gives this crystal a direct gap of only 0.29 eV, so the permittivity is a rough one, from a coarse k-mesh that avoids the points of high symmetry.", "Only the nearest neighbours are listed, so longer bonds may be left out.", "A shallow level's depth isn't the hybrid's own, since the model takes its mass and permittivity from the study in r²SCAN.", "The remaining notes are on the crystal's structure and ground state.", "r²SCAN puts Cu's and Ag's filled d levels too high, so such a compound's gap is typically 0.6 to 1.1 eV too narrow, and can close."], "caution": "Some of these results are doubtful; see the notes after them.", "values": {"host_band_gap_eV": 1.21, "stable_charges": [0, -1], "transition_levels": [{"charges": "0/-1", "above_valence_band_eV": 0.06, "below_conduction_band_eV": 1.15, "kind": "shallow acceptor"}]}, "structure": {"cell": {"a": 5.582, "c": 10.882}, "sites": [["Cu", "4d", 0, 0.5, 0.25], ["Cd", "2a", 0, 0, 0], ["Sn", "2b", 0, 0, 0.5], ["S", "8i", 0.2416, 0.2416, 0.3603]], "relaxed_in": "r²SCAN", "starting_structure": "a calculated one from the Materials Project"}, "ground_state": {"method": "r²SCAN", "program": "our DFT code", "energy_above_hull_meV_per_atom": 6, "magnetic_order": "none"}, "notes_on_the_results": {"notes": ["VASP then relaxed the perfect cell and three of the defect's structures in HSE06, on the same lattice. The perfect cell's atoms moved by up to 0.04 Å, which gained 0.15 eV, and the defect's structures were given the same moves beforehand. The valence-band top is the perfect cell's highest level, moved by HSE06's own step from its k-point to the true top. The gap of 1.21 eV is HSE06's by our DFT code on r²SCAN's structure, plus the 0.14 eV by which relaxing widened it in the crystal's own cell. These values leave out spin–orbit coupling, which narrows the ground state's gap by 0.03 eV. The step from the perfect cell's highest filled level to the valence-band top is 0.17 eV, by two HSE06 runs in our DFT code: the relaxed perfect supercell at its one k-point, and the crystal's own cell on a k-mesh, with its atoms given that part of the supercell's moves which keeps the crystal's symmetry. Having only one k-point shifts that level, usually downwards through the exact exchange, and counting the step from it cancels that error.", "With r²SCAN, VASP also relaxed the states that are stable or nearly so in a larger supercell, of 128 atoms whose images lie 15.6 Å apart, and corrected them likewise. That changed their energies by −0.01 eV at −1. HSE06 wasn't run in that cell, and its energies at those charges are given the same changes.", "As the Fermi level rises through the gap, the defect's charge goes from 0 to −1. (0/−1) is shallow: no deeper state of its hole was found, and a hydrogen-like model with a calculated band mass of 0.6 free-electron masses binds it by roughly 0.06 eV. No positive state was found to be stable in the gap (though the crossing (+1/−1) lies only 0.49 eV inside the valence band).", "Counting from the valence-band top, the study from r²SCAN's energies, in HSE06's gap of 1.07 eV on r²SCAN's structure, has (0/−1) shallow, about 0.06 eV from the valence-band top by a hydrogen-like model.", "At a charge of −1, it has 4 S at 2.27 Å, where Sn had 4 S at 2.42 Å.", "In HSE06 some of the charge is in a band at a charge of 0, so that state is left out.", "The defect's own relaxation in HSE06 gained 0.04 eV at +1 and 0.02 eV at −1.", "These further numbers aren't settled. A state at a charge of 0 isn't counted, since some of the charge is in a band. If it is counted, then by HSE06's own states, at +1, 0 and −1, (0/−1) lies 0.15 eV above the valence-band top. The energy of so spread a hole depends on the cell. At its one k-point, the perfect crystal's highest filled level lies 0.17 eV below the valence-band top, and the hole gains up to 0.13 eV by exchange with itself."]}, "run_times": {"this_property": ["Our DFT code, HSE06 single point with band energies (8 atoms, 5×5×5 k-mesh, bands at 2 k-points): 56 s on 16 vCPUs (AMD EPYC).", "Our DFT code, r²SCAN single point with band energies (8 atoms, 147 k-points, bands at 4 k-points): 10 s on 4 vCPUs (AMD EPYC).", "Our DFT code, r²SCAN DFPT permittivity and Born charges with their ground state (8 atoms, 75 k-points): 9.0 min on 4 vCPUs (AMD EPYC).", "Our DFT code, r²SCAN DFPT Γ-point phonons with their ground state (8 atoms, 75 k-points): 8.0 min on 16 vCPUs (AMD EPYC).", "pydefect, finite-size charge corrections, 11 runs: 2 to 3 s each on 4 vCPUs (AMD EPYC), summing to 23 s.", "Our DFT code, HSE06 single point of the perfect supercell for the step to the valence-band top (48 atoms, 1 k-point): 67 s on 16 vCPUs (Intel Xeon).", "Our DFT code, HSE06 single point with band edges, on the relaxed atoms, for the step to the valence-band top (8 atoms, 125 k-points): 68 s on 16 vCPUs (Intel Xeon).", "Our DFT code, HSE06 single point with band edges for the step to the valence-band top (8 atoms, 125 k-points): 28 s on 16 vCPUs (Intel Xeon).", "Its runs, timed or not, include those on the perfect crystal, and the semilocal search for the defect's structures."]}}